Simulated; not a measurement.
{"formula": "Ag2HF3", "space_group": "P-1", "property": "Bader charges", "method": {"name": "r²SCAN, with Bader's analysis of the density", "program": "our DFT code", "known_error": "In our tests on over 100 crystals, our DFT code's and VASP's mean charges of an element differed by 0.01 e in the median, and by about 0.3 e at most, in perchlorates, where our DFT code's match a calculation with all the electrons."}, "notes": ["Sites are numbered by element in the order of the structure's list, and are given only where an element's atoms differ by 0.05 e or more.", "A Bader charge is not an oxidation state: in a salt it's usually smaller, and in an alloy it also counts how the atoms share the space.", "Our own script averages the atoms' charges, and gives any maximum of the density on a bond between two like atoms of a non-metal or metalloid to those atoms.", "The remaining notes are on the crystal's structure and ground state.", "r²SCAN puts Cu's and Ag's filled d levels too high, so such a compound's gap is typically 1 to 2 eV too narrow, and can close."], "structure": {"cell": {"a": 4.693, "b": 4.873, "c": 7.193, "alpha": 84.16, "beta": 72.69, "gamma": 74.08}, "sites": [["Ag", "2i", 0.0414, 0.2198, 0.0951], ["Ag", "2i", 0.2526, 0.2488, 0.4956], ["H", "2i", 0.4062, 0.727, 0.1928], ["F", "2i", 0.21, 0.7466, 0.5963], ["F", "2i", 0.2385, 0.6167, 0.1919], ["F", "2i", 0.4139, 0.1319, 0.8123]], "relaxed_in": "r²SCAN", "starting_structure": "a calculated one from the Alexandria database"}, "values": {"mean_charges_e": {"Ag": 0.76, "H": 0.74, "F": -0.75}, "charges_of_unlike_sites_e": {"F1": -0.73, "F2": -0.78, "F3": -0.76}, "mean_basin_volumes_Å3": {"Ag": 17.8, "H": 0.8, "F": 13.1}}, "ground_state": {"method": "r²SCAN", "program": "our DFT code", "energy_above_hull_meV_per_atom": 38, "magnetic_order": "none"}, "run_times": {"this_property": ["Our DFT code, r²SCAN single point with Bader charges (12 atoms, 288 k-points): 6 s on 16 vCPUs (AMD EPYC)."]}}